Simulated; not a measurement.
{"formula": "TaPdAu", "space_group": "Imm2", "property": "plasma frequency and Fermi velocity", "method": {"name": "r²SCAN", "program": "The DFT code and BoltzTraP2 26.3.1", "known_error": "In our tests on 28 metals, its plasma frequencies missed the measured ones by 13% in the median and were mostly too high, most of all in the magnets Fe and FeSn, at 1.7 and 2.6 times the measured."}, "notes": ["BoltzTraP2 interpolated the bands from 645 irreducible k-points. The sums over the Fermi surface are at 300 K, without spin–orbit coupling. The plasma frequency is Drude's, unscreened. All electrons are taken to have one mean free path λ, which isn't calculated. Correlations that make electrons heavier are left out."], "structure": {"cell": {"a": 2.906, "b": 3.963, "c": 8.473}, "sites": [["Ta", "2a", 0, 0, 0], ["Pd", "2a", 0, 0, 0.3367], ["Au", "2a", 0, 0, 0.6678]], "relaxed_in": "r²SCAN", "starting_structure": "a calculated one from the Alexandria database"}, "values": {"plasma_frequency_eV": 5.1, "rms_fermi_velocity_1e5_m_per_s": 6.2, "resistivity_times_mean_free_path_1e-16_ohm_m2": 12.2, "lowest_plasma_frequency_eV": 3.16, "highest_plasma_frequency_eV": 6.78, "resistivity_times_mean_free_path_along_best_axis_1e-16_ohm_m2": 7.46, "resistivity_times_mean_free_path_along_worst_axis_1e-16_ohm_m2": 30.6}, "ground_state": {"method": "r²SCAN", "program": "dft", "energy_above_hull_meV_per_atom": 0, "magnetic_order": "none"}, "notes_on_the_results": {"notes": ["The plasma frequency is 6.78 eV along a, 4.69 along b and 3.16 along c, with a root mean square of 5.10. On their own k-mesh, these sums have 0.42 states per eV and atom at the Fermi level.", "The resistivity times λ is 7.46 × 10⁻¹⁶ Ω m² along a, 12.7 along b and 30.6 along c, with a harmonic mean of 12.2."]}, "run_times": {"this_property": ["r²SCAN single point with band energies, 3 runs (3 atoms, 1,024 k-points): from 9 s (bands at 249 k-points) to 26 s (bands at 645 k-points) on 4 vCPUs (AMD EPYC), summing to 54 s.", "BoltzTraP2, band interpolation and Boltzmann transport, 2 runs (3 atoms, 3 bands): 7 s (249 irreducible k-points) and 8 s (645 irreducible k-points) on 4 vCPUs (AMD EPYC).", "Together these used 4.6 vCPU-minutes."]}}